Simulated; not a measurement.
{"formula": "KYSiSe4", "space_group": "P2_1", "property": "electric field gradients and quadrupole couplings", "method": {"name": "r²SCAN+rVV10", "program": "dft", "known_error": "In our tests on 74 crystals, 83 quadrupole couplings of various elements lay typically 10% from the measured ones, and within 25% four times in five, though small ones can be far off."}, "notes": ["The gradients are for atoms at rest. Vzz is the tensor's principal value of largest size. A coupling is the size of eQVzz/h, for the isotope's tabulated quadrupole moment Q (Stone, IAEA, INDC(NDS)-0833, 2021). A site's number counts its element's sites in the structure's order.", "The remaining notes are on the crystal's structure and ground state.", "The gap in r²SCAN+rVV10 is typically 20 to 30% too narrow, by our tests."], "caution": "Some of these results are doubtful; see the notes after them.", "structure": {"cell": {"a": 6.638, "b": 6.911, "c": 8.797, "beta": 108}, "sites": [["K", "2a", 0.245, 0, 0.4382], ["Y", "2a", 0.2679, 0.9886, 0.948], ["Si", "2a", 0.282, 0.5256, 0.1781], ["Se", "2a", 0.0741, 0.5817, 0.9241], ["Se", "2a", 0.0845, 0.526, 0.3438], ["Se", "2a", 0.469, 0.263, 0.7733], ["Se", "2a", 0.4864, 0.2552, 0.2097]], "relaxed_in": "r²SCAN+rVV10", "starting_structure": "a calculated one from the Open Quantum Materials Database"}, "values": {"sites": {"K": {"Vzz_1e21_V_per_m2": 0.85, "asymmetry": 0.39, "Vzz_axis": "at 55° to its shortest bond (to Se)", "isotope": "39K", "quadrupole_coupling_size_MHz": 1.24, "highest_NQR_line_MHz": 0.637}, "Y": {"Vzz_1e21_V_per_m2": -3.38, "asymmetry": 0.91}, "Si": {"Vzz_1e21_V_per_m2": -0.8, "asymmetry": 0.67}, "Se1": {"Vzz_1e21_V_per_m2": 22.2, "asymmetry": 0.34}, "Se2": {"Vzz_1e21_V_per_m2": 25.6, "asymmetry": 0.3}, "Se3": {"Vzz_1e21_V_per_m2": 21.5, "asymmetry": 0.16}, "Se4": {"Vzz_1e21_V_per_m2": 22.9, "asymmetry": 0.09}}}, "ground_state": {"method": "r²SCAN+rVV10", "program": "dft", "energy_above_hull_meV_per_atom": 0, "magnetic_order": "none"}, "notes_on_the_results": {"notes": ["Where the asymmetry is near 1, Vzz's sign and axis say little."]}, "run_times": {"this_property": ["r²SCAN+rVV10 single point with electric field gradients (14 atoms, 96 k-points): 25 s on 16 vCPUs (AMD EPYC)."]}}